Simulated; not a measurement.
{"formula": "BaSi4O9", "space_group": "P321", "property": "point defect", "of": {"defect": "N on O's site", "site": ["O", "6g", 0.1114, 0.7863, 0.33]}, "method": {"name": "r²SCAN supercell at one k-point, searched from several starting structures in PBEsol, relaxed in VASP, given its energies by single points in our DFT code, corrected for its size, and set against HSE06's band edges", "program": "VASP 6.6.1 for the supercells' structures, with our DFT code for their energies, our DFT code for the band edges and the permittivity, and pydefect 0.10.1 for the correction", "known_error": "Twenty-four acceptors' levels were 0.26 eV from measured ones on average, and mostly too deep; formation energies were 0.5 eV off for Schottky and Frenkel pairs, nearly all in halides, and a like calculation of neutral oxygen vacancies was 0.8 eV off. All those tests but the oxygen vacancies' had VASP's energies for the supercells, and not our DFT code's. The cells weren't relaxed again in our DFT code, which would usually change the energies only slightly. A capture's relaxation and emission peak are more sensitive to that."}, "notes": ["The remaining notes are on the crystal's structure and ground state.", "The measured crystal that matches it was made under high pressure, and may be only metastable at normal pressure.", "A real form can lie above another if it is made at high pressure or temperature. DFT can also misrank two forms, as r²SCAN puts rutile above anatase, and hcp Co above bcc.", "The gap in r²SCAN is typically 20 to 30% too narrow, by our tests."], "caution": "Some of these results are doubtful; see the notes after them.", "values": {"host_band_gap_eV": 6.45, "stable_charges": null, "transition_levels": [{"charges": "+2/0", "above_valence_band_eV": null, "below_conduction_band_eV": null}, {"charges": "0/-1", "above_valence_band_eV": 2.52, "below_conduction_band_eV": 3.94}], "formation_energy_with_fermi_level_at_valence_band_top_eV": {"+3": null, "+2": null, "+1": null, "0": 2.49, "-1": 5.01}, "formation_energy_with_fermi_level_in_mid_gap_eV": 1.78, "growth_for_these_energies": {"favours_the_defect": "most", "chemical_potentials_from_elements_at_0_K_eV": {"N": -1.03, "O": -3.6}, "in_equilibrium_with": ["the phases into which the crystal would decompose, in its place", "N₂ gas at 1000 K and 1 bar", "solid BaSi₂O₅ from the Materials Project", "solid Ba₃Si₆O₁₂N₂ from the Materials Project"]}, "unpaired_electrons": {"+2": null, "0": 1, "-1": 0}, "capture_of_a_carrier": {"charge_before": 0, "captures": "electron", "zero_phonon_line_eV": 3.94, "relaxation_energy_eV": 1.51, "mean_phonon_energy_meV": 87, "huang_rhys_factor": null, "classical_barrier_to_nonradiative_capture_eV": null, "emission_peak_if_radiative_eV": 2.43, "emission_width_at_300_K_eV": 0.88}}, "structure": {"cell": {"a": 11.266, "c": 4.487}, "sites": [["Ba", "3e", 0.3343, 0, 0], ["Si", "1a", 0, 0, 0], ["Si", "2d", "1/3", "2/3", 0.9032], ["Si", "3f", 0.8188, 0, 0.5], ["Si", "6g", 0.1477, 0.6649, 0.4125], ["O", "3f", 0.5289, 0, 0.5], ["O", "6g", 0.0713, 0.1491, 0.7657], ["O", "6g", 0.1114, 0.7863, 0.33], ["O", "6g", 0.186, 0.6018, 0.1308], ["O", "6g", 0.2586, 0.7406, 0.6759]], "relaxed_in": "r²SCAN", "starting_structure": "a measured one from the Crystallography Open Database"}, "ground_state": {"method": "r²SCAN", "program": "our DFT code", "energy_above_hull_meV_per_atom": 30, "magnetic_order": "none"}, "notes_on_the_results": {"notes": ["Charges from +3 to −1 were calculated, in a supercell of 126 atoms whose images lie 11.3 Å apart. There, at one mean-value k-point, away from Γ, VASP relaxed 18 defect structures with PBEsol, and then, with r²SCAN, the best at each charge that the defect held. A relaxation stops, often at its first step in the second functional, once it is predicted to gain under 4 meV more in the first or 8 meV in the second, and that gain is counted. One that runs out of steps may have up to 50 meV left. The size correction (after Kumagai and Oba) uses a static permittivity of 8.3 to 9.2 by axis. Of three sites it is on the one that is lowest at a charge of −1, by 0.33 and 0.74 eV in PBEsol. Its other charges were started only there, and on another site its levels may differ. Of the five sites that O has, only three were calculated.", "Aligned by the mean electrostatic potential, HSE06's valence-band top lies 0.86 eV below r²SCAN's, and its conduction-band bottom 0.31 eV above r²SCAN's, whose gap is 5.29 eV with the supercell's settings. Unless it is said below, a deep level stays put while those edges move, so its depth changes by that edge's shift.", "The formation energies and levels are from single points in our DFT code with r²SCAN, at the same k-point, on the structures that VASP relaxed: the perfect cell's and the defect's at charges of +3, +2, +1, 0 and −1. The elements' energies are our DFT code's too, as the chemical potentials are. The structures, the spins, the orbitals that decide which states count and the relaxation that follows a capture are VASP's. So are r²SCAN's own gap and band edges above.", "A charge between +2 and 0 may be stable too.", "At a charge of −1, it has 2 Si at 1.65 Å, where O had 2 Si at 1.66 Å. At a charge of 0, with one unpaired electron and 75% of the atoms' spin on one N, it has 2 Si at 1.73 Å, where O had 2 Si at 1.66 Å. At a charge of +2, with one unpaired electron and 89% of the atoms' spin on one N and one O, it has 1 O at 1.40 Å and 1 Si at 1.84 Å, where O had 2 Si at 1.66 Å (of which 1 Si is now 1.88 Å away), and lies 0.4 Å off the site, and one O atom has moved 0.8 Å towards the defect's site.", "At a charge of +3 it or the atoms near it can rearrange, but the best such structure that was found didn't come out stable: it has 1 O at 1.31 Å, where O had 2 Si at 1.66 Å (of which 2 Si are now 1.92 to 2.33 Å away), and lies 0.5 Å off the site, and one O atom has moved 1.2 Å towards the defect's site.", "These energies put the crystal 30 meV per atom above its competing phases of other formulas, which is within the functional's error, so it is taken as level with them, which narrows the chemical potentials' range or fixes them.", "At a charge of 0 the defect can capture an electron from the conduction-band bottom, which frees 3.94 eV. The atoms then move, by 3.6 amu^½ Å in mass-weighted distance, and give 1.51 eV to phonons, so the emission peaks at 2.43 eV. Of that relaxation, 0.41 eV is the correction for the cell's size, mostly for the ions' polarisation beyond it. The motion and its forces are only those within the cell. By the forces that set off that motion, the phonons' mean energy is 87 meV. That makes the band 0.85 eV wide at half its height in the cold, and 0.88 eV at 300 K. The classical barrier to capture and the Huang–Rhys factor are too sensitive to the small forces that were left on the initial structure to be given. Any error in HSE06's gap passes into these energies. Stiff modes rule the phonons' mean energy, so a Huang–Rhys factor made from it would be a lower bound. In our tests in GaN, this method's emission peaks were 0.15 to 0.9 eV too low.", "N₂ and O₂ are taken as no richer than at 1000 K and 1 bar, and all else is at 0 K. With the Fermi level less than 1.44 eV below the conduction-band bottom its energy is below zero, so it would form until it had pushed the Fermi level back.", "Only the nearest neighbours are listed, so longer bonds may be left out. HSE06 often makes so wide a gap too narrow, by a few tenths of an eV or, in the widest, by over 2 eV, so levels may lie further from one edge or both than is given, and one just inside the true gap may be missed. The edges' error also passes into the formation energies of charged states, and of those with a shallow or localised carrier.", "With two or more holes, this defect may have a lower structure than the search found, since the atoms around it can then bond or move in more ways than were tried. So the values that this is likeliest to change aren't given, and the others are for the structures that were found.", "The remaining notes are on the crystal's structure and ground state.", "The crystal's relaxation began in space group P3 with 42 atoms in the primitive cell, and ended within 0.03 Å of the higher symmetry of space group P321.", "Another structure of this formula, one from the Materials Project in space group P-6c2, lies 21 meV per atom below the crystal."]}, "run_times": {"this_property": ["Our DFT code, r²SCAN single point, 7 runs: from 30 s (126 atoms, 1 k-point) to 2.5 min (126 atoms, 1 k-point, spin-polarised, charged cell) on 4 vCPUs, summing to 8.9 min.", "Our DFT code, HSE06 single point with band energies (42 atoms, 20 k-points, bands at 1 k-point): 3.0 min on 16 vCPUs (AMD EPYC).", "Our DFT code, r²SCAN single point with band energies (42 atoms, 45 k-points, bands at 4 k-points): 14 s on 16 vCPUs (AMD EPYC).", "Our DFT code, r²SCAN DFPT Γ-point phonons, permittivity and Born charges with their ground state (42 atoms, 20 k-points, further k-points of its own for the field's response): 2.5 min on 16 vCPUs (AMD EPYC).", "pydefect, finite-size charge corrections, 21 runs: 2 to 5 s each on 4 vCPUs, summing to 61 s.", "Its runs, timed or not, include those on the perfect crystal, and any on an element, but not those behind its hull of competing phases."]}}